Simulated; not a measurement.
{"formula": "TbB12", "space_group": "Fm-3m", "property": "relaxed structure and formation energy", "method": {"name": "r²SCAN", "program": "our DFT code", "known_error": "On compounds of trivalent lanthanides with 4f in the core in our tests, it missed measured volumes by 1.5% and five formation enthalpies by 0.1 eV per atom on average. Its competing phases and elements may have used one too. Put on one zero, their energies agreed within 0.13 meV per atom in nine of ten, but about one magnetic run in fifty ended in another state."}, "notes": ["A learned potential took the relaxation's first steps, and DFT finished it. No distortion of lower symmetry was looked for, except any that an order of spins or orbitals brings, so the crystal may be unstable against one.", "The hull is built from a list of measured and predicted phases of these elements, in the same method. Most of those were relaxed by a learned potential and then loosely by DFT, which in a few left the potential's cell as it was.", "The states at the Fermi level are averaged over about 0.1 eV.", "Our list of phases has no other structure of this formula, so none was compared.", "Tb is calculated as trivalent, with its 4f electrons held in the core, so their moment and levels are left out. Its PAW file is pslibrary's, regenerated with an added f projector that was set by agreement with VASP."], "values": {"formation_energy_eV_per_atom": -0.269, "energy_above_hull_meV_per_atom": 0, "band_gap_eV": 0.0, "states_at_fermi_level_per_eV_per_atom": 0.07, "unenhanced_sommerfeld_coefficient_mJ_per_K2_per_mol_of_atoms": 0.17, "density_g_per_cm3": 4.55, "volume_Å3_per_atom": 8.1, "magnetic_order_without_4f_moments": "none", "dimensions_of_bonding": 3, "is_polar": false, "nearest_neighbours_Å": {"B–B": 1.72, "Tb–B": 2.79}, "neighbours": {"Tb": "24 B at 2.79 Å", "B": "5 B (1 at 1.72 and 4 at 1.79 Å) and 2 Tb at 2.79 Å"}, "lowest_mixture_of_other_formulas": [{"formula": "B", "share_of_atoms": 0.615}, {"formula": "TbB4", "space_group": "P4/mbm", "share_of_atoms": 0.385, "formation_energy_eV_per_atom": -0.674, "structure_is_from": "the Materials Project"}], "energy_above_that_mixture_meV_per_atom": -10}, "measured": ["The measured magnetic order is antiferromagnetic, at low temperature (quoted by Azarevich et al., arXiv:2507.15510, 2025). The calculation holds the 4f electrons of Tb in the core, and so leaves out their moments.", "The measured Néel temperature is about 22 K (quoted by Azarevich et al., arXiv:2507.15510, 2025). The calculation holds the 4f electrons of Tb in the core, and so leaves out their moments.", "A real order can be non-collinear, or repeat over a longer distance than any of the few arrangements that are calculated.", "Measured: band gap 0 eV (UB12 type, metallic, no gap).", "Measured: density 4.54 g/cm³ (cubic, theoretical density from lattice).", "Measured: density 4.53 g/cm³ (UB12 type)."], "structure": {"cell": {"a": 7.497}, "sites": [["Tb", "4a", 0, 0, 0], ["B", "48i", 0.5, 0.1688, 0.1688]], "relaxed_in": "r²SCAN", "before_relaxation": {"source": "a calculated one from the Materials Project", "space_group": "Fm-3m", "cell": {"a": 7.498}, "sites": [["Tb", "4a", 0, 0, 0], ["B", "48i", 0.5, 0.1689, 0.1689]]}}, "notes_on_the_results": {"notes": ["The formation energy is relative to hcp Tb (with weak ferromagnetic 5d moments in r²SCAN; another order or stacking of that metal may lie slightly lower) and α-rhombohedral B.", "The relaxed crystal is itself among the listed phases, one from the Materials Project, and the Materials Project or the COD lists a sample in its space group.", "Formation energies here have false steps from one lanthanide to the next. The energy above the hull mostly cancels these steps. These calculations overstate the lanthanides' contraction. In our r²SCAN tests against measured cells, insulators' volumes were typically 2% too large with Pr or Nd and 1 to 2% too small with Dy to Tm, against 0.5% too large with Y, La or Lu.", "No moments survive from a start with parallel spins."]}, "run_times": {"relaxation_and_ground_state": ["The learned potential PET-OMat, first guess at the structure, which DFT may not use (13 atoms): 16 s on 4 vCPUs (Intel Xeon).", "Our DFT code, r²SCAN single point, 4 runs (13 atoms): from 4 s (5×5×5 k-mesh, spin-polarised) to 6 s (7×7×7 k-mesh, spin-polarised, light settings) on 4 vCPUs (AMD EPYC), summing to 21 s.", "Our DFT code, r²SCAN relaxation (13 atoms, 7×7×7 k-mesh, 5 steps): 8 s on 4 vCPUs (AMD EPYC).", "Our DFT code, r²SCAN single point with band energies (13 atoms, 432 k-points, bands at 83 k-points): 9 s on 4 vCPUs (AMD EPYC).", "Together these used 3.6 vCPU-minutes."]}}